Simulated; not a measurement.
{"formula": "WMoSe3S", "space_group": "P-6m2", "property": "infrared spectrum", "method": {"name": "r²SCAN+rVV10, from the harmonic vibrations at Γ and the Born charges, with the response to a field in r²SCAN", "program": "dft", "known_error": "In our tests of r²SCAN on 200 measured infrared and Raman lines of 41 crystals, half of the frequencies were within 1.6% and nine in ten within 7%, soft ones worst, but no intensity was compared with a measurement."}, "notes": ["By symmetry, the optical modes are 5A1′ + 5E″, seen in Raman spectra alone; 6A2″, seen in infrared spectra alone; and 6E′, seen in both Raman and infrared spectra.", "Only a few kinds of bond are examined in naming a mode's motion, so it may also stretch others.", "The lines are at their harmonic, transverse frequencies. Stability away from Γ wasn't calculated. Intensities are areas, averaged over directions and for a mole of the formula as it's written. A relative one has the largest as 100, and is null where symmetry forbids the line. Brackets give the direction of the field that is absorbed. Only the main shares of the kinetic energy are given.", "The values leave out spin–orbit coupling."], "caution": "Some of these results are doubtful; see the notes after them.", "values": {"infrared_active_lines": 12, "strongest_line_cm-1": 290, "its_intensity_km_per_mol": 90.1, "total_intensity_km_per_mol": 118, "highest_polar_longitudinal_frequency_cm-1": 423, "lines": [{"frequency_cm-1": 16, "symmetry": "E′ (⊥ c)", "relative_intensity": 0, "raman_active": true, "kinetic_energy": "W 63%, Se 25%"}, {"frequency_cm-1": 18, "symmetry": "E″", "relative_intensity": null, "raman_active": true, "kinetic_energy": "Se 62%, Mo 38%"}, {"frequency_cm-1": 24, "symmetry": "E′ (⊥ c)", "relative_intensity": 0, "raman_active": true, "kinetic_energy": "Se 40%, W 32%, Mo 20%"}, {"frequency_cm-1": 28, "symmetry": "A2″ (∥ c)", "relative_intensity": 0, "raman_active": false, "kinetic_energy": "W 62%, Se 26%"}, {"frequency_cm-1": 31, "symmetry": "A1′", "relative_intensity": null, "raman_active": true, "kinetic_energy": "Se 62%, Mo 38%"}, {"frequency_cm-1": 42, "symmetry": "A2″ (∥ c)", "relative_intensity": 0, "raman_active": false, "kinetic_energy": "Se 38%, W 34%, Mo 20%"}, {"frequency_cm-1": 170, "symmetry": "E″", "relative_intensity": null, "raman_active": true, "kinetic_energy": "Se 100%"}, {"frequency_cm-1": 170, "symmetry": "E′ (⊥ c)", "relative_intensity": 0, "raman_active": true, "kinetic_energy": "Se 100%"}, {"frequency_cm-1": 176, "symmetry": "E″", "relative_intensity": null, "raman_active": true, "kinetic_energy": "Se 100%"}, {"frequency_cm-1": 246, "symmetry": "A1′", "relative_intensity": null, "raman_active": true, "kinetic_energy": "Se 100%", "motion": "stretches Mo–Se"}, {"frequency_cm-1": 247, "symmetry": "A2″ (∥ c)", "relative_intensity": 0, "raman_active": false, "kinetic_energy": "Se 100%", "motion": "stretches Mo–Se"}, {"frequency_cm-1": 250, "symmetry": "E′ (⊥ c)", "relative_intensity": 16, "raman_active": true, "kinetic_energy": "Se 54%, W 46%"}, {"frequency_cm-1": 254, "symmetry": "A1′", "relative_intensity": null, "raman_active": true, "kinetic_energy": "Se 100%"}, {"frequency_cm-1": 286, "symmetry": "E″", "relative_intensity": null, "raman_active": true, "kinetic_energy": "S 100%", "motion": "stretches W–S"}, {"frequency_cm-1": 290, "symmetry": "E″", "relative_intensity": null, "raman_active": true, "kinetic_energy": "Mo 62%, Se 38%", "motion": "stretches Mo–Se"}, {"frequency_cm-1": 290, "symmetry": "E′ (⊥ c)", "relative_intensity": 100, "raman_active": true, "kinetic_energy": "Mo 62%, Se 38%", "motion": "stretches Mo–Se"}, {"frequency_cm-1": 312, "symmetry": "A2″ (∥ c)", "relative_intensity": 2, "raman_active": false, "kinetic_energy": "Se 54%, W 46%"}, {"frequency_cm-1": 340, "symmetry": "E′ (⊥ c)", "relative_intensity": 3, "raman_active": true, "kinetic_energy": "S 74%, W 26%", "motion": "stretches W–S"}, {"frequency_cm-1": 358, "symmetry": "A2″ (∥ c)", "relative_intensity": 8, "raman_active": false, "kinetic_energy": "Mo 62%, Se 38%", "motion": "stretches Mo–Se"}, {"frequency_cm-1": 358, "symmetry": "A1′", "relative_intensity": null, "raman_active": true, "kinetic_energy": "Mo 62%, Se 38%", "motion": "stretches Mo–Se"}, {"frequency_cm-1": 418, "symmetry": "A1′", "relative_intensity": null, "raman_active": true, "kinetic_energy": "S 100%", "motion": "stretches W–S"}, {"frequency_cm-1": 423, "symmetry": "A2″ (∥ c)", "relative_intensity": 3, "raman_active": false, "kinetic_energy": "S 75%, W 25%", "motion": "stretches W–S"}]}, "structure": {"cell": {"a": 3.267, "c": 25.942}, "sites": [["W", "1a", 0, 0, 0], ["W", "1b", 0, 0, 0.5], ["Mo", "2h", "1/3", "2/3", 0.2458], ["Se", "2g", 0, 0, 0.1814], ["Se", "2g", 0, 0, 0.3102], ["Se", "2h", "1/3", "2/3", 0.4353], ["S", "2h", "1/3", "2/3", 0.059]], "relaxed_in": "r²SCAN+rVV10", "starting_structure": "a calculated one from the Alexandria database"}, "ground_state": {"method": "r²SCAN+rVV10", "program": "dft", "energy_above_hull_meV_per_atom": 11, "magnetic_order": "none"}, "notes_on_the_results": {"notes": ["The Born charges, as means over directions and each element's atoms, are −0.66 for W, −1.33 for Mo, 0.60 for Se and 0.20 for S. A line's dipole needn't follow from the mean Born charges, since their principal values run from −1.11 to −0.34 for W, from −1.66 to −0.66 for Mo and from 0.27 to 0.83 for Se.", "The lowest vibration at Γ, at 16 cm⁻¹, is too near zero to tell whether the crystal would distort.", "The remaining notes are on the crystal's structure and ground state.", "The crystal's relaxation began in space group P3m1 with 12 atoms in the primitive cell, and ended within 0.03 Å of the higher symmetry of space group P-6m2.", "At its size, the gap in r²SCAN+rVV10 is typically 20 to 40% too narrow, by our tests, and can be under half the real one."]}, "run_times": {"this_property": ["r²SCAN+rVV10 finite-difference Γ-point phonons with their ground state (12 atoms, 200 k-points): 3.8 min on 16 vCPUs (Intel Xeon).", "r²SCAN DFPT permittivity and Born charges with their ground state (12 atoms, 200 k-points, 392-point k-mesh for the density and further k-points of its own for the field's response): 47 s on 16 vCPUs (AMD EPYC).", "Together these used 73 vCPU-minutes."]}}